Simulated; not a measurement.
{"formula": "Y7Ru2Te2", "space_group": "Imm2", "property": "relaxed structure and formation energy", "method": {"name": "r²SCAN", "program": "dft", "known_error": "On alloys and other crystals with few anions or none in our tests, it missed measured formation enthalpies by 0.05 eV per atom and volumes by 1.5% on average. Its competing phases and elements may have used any of our builds. Put on one zero, their energies agreed within 0.13 meV per atom in nine of ten, but about one magnetic run in fifty ended in another state."}, "notes": ["A learned potential took the relaxation's first steps, and DFT finished it. No distortion of lower symmetry was looked for, except any that an order of spins or orbitals brings, so the crystal may be unstable against one.", "The values with spin–orbit coupling rest on a further run, with no atom moved and the spins started along c. All the others leave it out.", "The hull is built from a list of measured and predicted phases of these elements, in the same method. Most of those were relaxed by a learned potential and then loosely by DFT, which in a few left the potential's cell as it was.", "In our tests the cohesive energies of 22 transition metals missed by 0.4 eV per atom on average, and a compound carries its elements' errors in proportion.", "The states at the Fermi level are averaged over about 0.1 eV.", "A label such as Y1 counts that element's sites, in the structure's order.", "The formation energy is relative to hcp Y (ferromagnetic in r²SCAN, unlike the real metal; the moments lower that metal by about 40 meV per Y atom), hcp Ru and trigonal Te.", "Our list of phases has no other structure of this formula, so none was compared.", "r²SCAN can give a metal moments that are too large, or that the real one lacks, and can choose the wrong order."], "values": {"formation_energy_eV_per_atom": -0.783, "energy_above_hull_meV_per_atom": 2, "cohesive_energy_eV_per_atom": 4.96, "band_gap_eV": 0.0, "states_at_fermi_level_per_eV_per_atom": 0.52, "unenhanced_sommerfeld_coefficient_mJ_per_K2_per_mol_of_atoms": 1.23, "density_g_per_cm3": 6.04, "volume_Å3_per_atom": 26.96, "magnetic_order": "ferromagnetic", "kind_of_order_is_decided_in_this_method": true, "net_moment_μB_per_formula_unit": 1.67, "formation_energy_with_spin_orbit_eV_per_atom": -0.779, "band_gap_with_spin_orbit_eV": 0.0, "states_at_fermi_level_with_spin_orbit_per_eV_per_atom": 0.52, "dimensions_of_bonding": 3, "is_polar": true, "nearest_neighbours_Å": {"Y–Ru": 2.83, "Y–Te": 3.13}, "neighbours": {"Y1": "3 Te (2 at 3.13 and 1 at 3.15 Å), 10 Y (4 at 3.73, 4 at 3.86 and 2 at 3.98 Å) and 2 Ru at 3.90 Å", "Y2": "2 Ru at 2.83 Å (89° apart), 3 Te (1 at 3.17 and 2 at 3.24 Å) and 6 Y at 3.46 to 3.79 Å", "Y3": "3 Ru (2 at 2.83 and 1 at 3.10 Å), 1 Te at 3.22 Å and 8 Y at 3.44 to 3.73 Å", "Y4": "3 Ru (2 at 2.93 and 1 at 3.53 Å), 2 Te at 3.24 Å and 8 Y at 3.44 to 3.86 Å", "Ru": "8 Y (7 at 2.83 to 3.10 and 1 at 3.53 Å)", "Te1": "7 Y (1 at 3.15, 2 at 3.17 and 4 at 3.24 Å)", "Te2": "8 Y (2 at 3.13, 2 at 3.22 and 4 at 3.24 Å)"}, "shortest_distances_of_other_pairs_Å": {"Ru–Ru": 3.98}, "lowest_mixture_of_other_formulas": [{"formula": "Y3Ru", "space_group": "Pnma", "share_of_atoms": 0.436, "formation_energy_eV_per_atom": -0.293, "structure_is_from": "the Materials Project"}, {"formula": "Y6RuTe5", "space_group": "C2/m", "share_of_atoms": 0.436, "formation_energy_eV_per_atom": -1.411, "structure_is_by_analogy": true}, {"formula": "Y5Ru2", "space_group": "C2/c", "share_of_atoms": 0.127, "formation_energy_eV_per_atom": -0.323, "structure_is_from": "the Materials Project"}], "energy_above_that_mixture_meV_per_atom": 2}, "structure": {"cell": {"a": 3.98, "b": 15.972, "c": 9.331}, "sites": [["Y", "2a", 0, 0, 0], ["Y", "4d", 0, 0.1334, 0.4117], ["Y", "4d", 0, 0.3155, 0.621], ["Y", "4d", 0, 0.3493, 0.2565], ["Ru", "4d", 0, 0.2407, 0.9274], ["Te", "2a", 0, 0, 0.6627], ["Te", "2b", 0, 0.5, 0.7593]], "relaxed_in": "r²SCAN", "before_relaxation": {"source": "a calculated one from the Open Quantum Materials Database", "space_group": "Imm2", "cell": {"a": 3.969, "b": 15.833, "c": 9.38}, "sites": [["Y", "2a", 0, 0, 0], ["Y", "4d", 0, 0.1318, 0.4166], ["Y", "4d", 0, 0.3162, 0.624], ["Y", "4d", 0, 0.3508, 0.2601], ["Ru", "4d", 0, 0.2393, 0.9302], ["Te", "2a", 0, 0, 0.6648], ["Te", "2b", 0, 0.5, 0.7636]]}}, "notes_on_the_results": {"notes": ["Through its 1 to 3 Te, each Y shares a face with 0 to 1 Y, edges with 0 to 2 Y, and corners with 7 to 16 Y (Y–Te–Y 65 to 149°). That count leaves out Ru.", "The relaxed crystal is itself among the listed phases, one from OQMD."]}, "run_times": {"relaxation_and_ground_state": ["The learned potential PET-MAD, first guess at the structure, which DFT may not use (11 atoms): 9 s on 4 vCPUs (Intel Xeon).", "r²SCAN single point, 4 runs (11 atoms): from 16 s (120 k-points, light settings) to 56 s (144 k-points, spin-polarised, light settings) on 4 vCPUs (AMD EPYC), summing to 2.2 min.", "r²SCAN single point, 12 runs (spin-polarised): from 18 s (11 atoms, 160 k-points, light settings) to 10 min (44 atoms, 160 k-points) on 16 vCPUs (AMD EPYC), summing to 24 min.", "r²SCAN relaxation (11 atoms, 144 k-points, spin-polarised, 6 steps): 52 s on 16 vCPUs (AMD EPYC).", "r²SCAN single point with band energies (11 atoms, 640 k-points, bands at 176 k-points, spin-polarised): 95 s on 16 vCPUs (AMD EPYC).", "r²SCAN single point with density of states (11 atoms, 80 k-points, 640-point k-mesh for the density of states, spin-polarised): 37 s on 16 vCPUs (AMD EPYC).", "r²SCAN+SOC single point with density of states (11 atoms, 80 k-points, 640-point k-mesh for the density of states): 1.8 min on 16 vCPUs (AMD EPYC).", "Together these used 7.8 vCPU-hours."]}}